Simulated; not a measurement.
{"formula": "Cs2Ni2PtSe4", "space_group": "Fmmm", "property": "relaxed structure and formation energy", "method": {"name": "r²SCAN+rVV10", "program": "dft"}, "notes": ["A learned potential took the relaxation's first steps, and DFT finished it. No distortion of lower symmetry was looked for, except any that an order of spins or orbitals brings, so the crystal may be unstable against one.", "The values with spin–orbit coupling rest on a further run, with no atom moved. All the others leave it out.", "The hull is built from a list of measured and predicted phases of these elements, in the same method. Most of those were relaxed by a learned potential and then loosely by DFT, which in a few left the potential's cell as it was.", "In our tests the cohesive energies of 22 transition metals missed by 0.4 eV per atom on average, and a compound carries its elements' errors in proportion.", "Our list of phases has no other structure of this formula, so none was compared."], "caution": "Some of these results are doubtful; see the notes after them.", "structure": {"cell": {"a": 6.149, "b": 11.07, "c": 14.02}, "sites": [["Cs", "8i", 0, 0, 0.3436], ["Ni", "8e", 0.25, 0.25, 0], ["Pt", "4a", 0, 0, 0], ["Se", "16m", 0, 0.174, 0.1098]], "relaxed_in": "r²SCAN+rVV10", "before_relaxation": {"source": "a calculated one from the Open Quantum Materials Database", "space_group": "Fmmm", "cell": {"a": 6.258, "b": 11.093, "c": 14.654}, "sites": [["Cs", "8i", 0, 0, 0.3457], ["Ni", "8e", 0.25, 0.25, 0], ["Pt", "4a", 0, 0, 0], ["Se", "16m", 0, 0.1753, 0.1054]]}}, "values": {"formation_energy_eV_per_atom": -0.792, "energy_above_hull_meV_per_atom": 1, "cohesive_energy_eV_per_atom": 3.94, "band_gap_eV": 1.04, "gap_is_direct": false, "least_direct_gap_eV": 1.2, "density_g_per_cm3": 6.22, "volume_Å3_per_atom": 26.51, "magnetic_order": "none", "formation_energy_with_spin_orbit_eV_per_atom": -0.783, "band_gap_with_spin_orbit_eV": 1.02, "least_direct_gap_with_spin_orbit_eV": 1.18, "dimensions_of_bonding": 3, "is_polar": false, "nearest_neighbours_Å": {"Ni–Se": 2.33, "Pt–Se": 2.47, "Cs–Se": 3.67}, "neighbours": {"Cs": "8 Se (2 at 3.67, 4 at 3.69 and 2 at 3.80 Å) and 2 Pt at 3.78 Å", "Ni": "4 Se at 2.33 Å [NiSe₄ square, angles 83 to 97°]", "Pt": "4 Se at 2.47 Å [PtSe₄ square, angles 77 to 103°]", "Se": "2 Ni at 2.33 Å, 1 Pt at 2.47 Å and 4 Cs (1 at 3.67, 2 at 3.69 and 1 at 3.80 Å)"}, "shortest_distances_of_other_pairs_Å": {"Ni–Ni": 3.07, "Ni–Pt": 3.17, "Cs–Ni": 3.85}, "lowest_mixture_of_other_formulas": [{"formula": "Cs2Ni3Se4", "space_group": "Fmmm", "share_of_atoms": 0.5, "formation_energy_eV_per_atom": -0.782, "structure_is_from": "the Materials Project"}, {"formula": "Cs2NiPt2Se4", "space_group": "Fmmm", "share_of_atoms": 0.5, "formation_energy_eV_per_atom": -0.805, "structure_is_from": "OQMD"}], "energy_above_that_mixture_meV_per_atom": 1}, "notes_on_the_results": {"notes": ["Through its 4 Se, Ni shares edges with 2 Ni and 2 Pt. Through its 4 Se, Pt shares edges with 4 Ni. That count leaves out Cs.", "The formation energy is relative to bcc Cs, ferromagnetic fcc Ni, fcc Pt and trigonal Se.", "No moments survive from a start with parallel spins.", "The band gap is indirect, from a point near k = (0.7, 0, 0) to a point near k = (0.37, 0.43, 1). The least direct gap lies at a point near k = (0.6, 0, 0). Here k is in the reciprocal axes of the conventional cell.", "At its size, the gap in r²SCAN+rVV10 is typically 20 to 40% too narrow, by our tests, and can be under half the real one."], "on_the_method": {"known_error": "On compounds with a large volume per atom in our tests, it missed measured formation enthalpies by 0.06 eV per atom and volumes by 1.7% on average. Its competing phases and elements may have used any of our builds. Put on one zero, their energies agreed within 0.13 meV per atom in nine of ten, but about one magnetic run in fifty ended in another state."}}, "run_times": {"relaxation_and_ground_state": ["The learned potential PET-OMat, first guess at the structure, which DFT may not use (9 atoms): 10 s on 4 vCPUs (Intel Xeon).", "r²SCAN+rVV10 single point, 3 runs (9 atoms): from 13 s (32 k-points) to 33 s (192 k-points) on 4 vCPUs (Intel Xeon), summing to 67 s.", "r²SCAN+rVV10 relaxation (9 atoms, 32 k-points, 6 steps): 30 s on 4 vCPUs (Intel Xeon).", "r²SCAN+rVV10 single point with band energies, 3 runs (9 atoms, 45 k-points): from 23 s (bands at 39 k-points) to 26 s (bands at 61 k-points) on 4 vCPUs (Intel Xeon), summing to 74 s.", "r²SCAN+rVV10+SOC single point with band energies (9 atoms, 32 k-points, bands at 14 k-points): 9 s on 16 vCPUs (AMD EPYC).", "Together these used 14 vCPU-minutes."]}}